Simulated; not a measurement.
{"formula": "CdGeAs2", "space_group": "I-42d", "property": "relaxed structure and ground state", "method": {"name": "RPBE", "program": "dft", "in_general": "The crystal is relaxed with density functional theory in a plane-wave PAW code, using RPBE, a GGA functional, with spin. DFT starts from a learned potential's guess (PET-MAD or PET-OMat) where that lies near the starting structure, and from the starting structure too where the guess goes far. A few collinear magnetic orders are tried wherever a moment survives, and the relaxation keeps the starting symmetry unless such an order lowers it. All this is at 0 K, for perfectly ordered crystals, without zero-point energy, spin–orbit coupling, a Hubbard U or long-range dispersion forces."}, "structure": {"cell": {"a": 6.124, "c": 11.593}, "sites": [["Cd", "4a", 0, 0, 0], ["Ge", "4b", 0, 0, 0.5], ["As", "8d", 0.2781, 0.25, 0.125]], "relaxed_in": "RPBE", "starting_structure": "a calculated one from the Materials Project", "before_relaxation": {"space_group": "I-42d", "cell": {"a": 5.978, "c": 11.329}, "sites": [["Cd", "4a", 0, 0, 0], ["Ge", "4b", 0, 0, 0.5], ["As", "8d", 0.2788, 0.25, 0.125]]}}, "values": {"volume_Å3_per_atom": 27.17, "density_g_per_cm3": 5.12, "formation_energy_eV_per_atom": -0.081, "band_gap_eV": 0.0, "magnetic_order": "none"}, "notes_on_the_results": {"notes": ["Relaxed CdGeAs₂: space group I-42d, 8 atoms in the primitive cell, 27.17 Å³ per atom, 5.12 g/cm³", "Neighbours: Cd has 4 As at 2.71 Å [CdAs₄ tetrahedron, angles 107 to 115°]. Ge has 4 As at 2.51 Å [GeAs₄ tetrahedron]. As has 2 Ge at 2.51 Å and 2 Cd at 2.71 Å.", "Formation energy: −0.081 eV per atom, from hcp Cd (space group P6_3/mmc), Ge (space group Fd-3m) and grey As (space group R-3m).", "Magnetism: no moments survive from a start with parallel spins.", "Band gap (RPBE): none, or under 0.05 eV, as the valence and conduction bands touch or nearly do. They are at most 0.02 eV apart, and the search goes no further. The density of states at the Fermi level, averaged over about 0.1 eV, is under 0.02 per eV per atom."]}, "run_times": {"this_calculation": ["RPBE single point, 5 runs (8 atoms): from 4 s (75 k-points, light settings) to 18 s (75 k-points, spin-polarised) on 4 vCPUs (AMD EPYC), summing to 52 s.", "RPBE relaxation (8 atoms, 5×5×5 k-mesh, 5 steps): 36 s on 4 vCPUs (AMD EPYC).", "RPBE single point with band energies, 4 runs (8 atoms, 5×5×5 k-mesh): from 7 s (bands at 20 k-points) to 19 s (bands at 71 k-points) on 4 vCPUs, summing to 50 s.", "RPBE single point with band energies (8 atoms, 5×5×5 k-mesh, bands at 303 k-points): 14 s on 16 vCPUs (AMD EPYC).", "Together these used 13 vCPU-minutes."]}}